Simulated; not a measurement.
{"formula": "Ga3AlP4", "space_group": "I-42m", "property": "point defect", "of": {"defect": "Ga vacancy", "site": ["Ga", "4d", 0, 0.5, 0.25]}, "method": {"name": "HSE06 supercell at one k-point, with the atoms held where r²SCAN left them after a search in PBEsol, and corrected for its size", "program": "VASP 6.6.1, with our DFT code for the band gap and the permittivities, and pydefect 0.10.1 for the correction", "known_error": "This sort of defect wasn't checked systematically, but donors' levels deeper than 0.1 eV were 0.3 eV from measured ones on average, and anion vacancies' 0.5 eV."}, "notes": ["At a charge of −1 or above, the vacancy's holes can bond the anions around it in many ways. So further starting structures brought those anions together, or moved one towards the empty site. The most promising new structures, if any, were also relaxed in r²SCAN, and count where it finds them clearly lower. A still lower one isn't ruled out.", "The remaining notes are on the crystal's structure and ground state.", "The gap in r²SCAN is typically 20 to 30% too narrow, by our tests."], "caution": "Some of these results are doubtful; see the notes after them.", "structure": {"cell": {"a": 5.459, "c": 10.918}, "sites": [["Ga", "2a", 0, 0, 0], ["Ga", "4d", 0, 0.5, 0.25], ["Al", "2b", 0, 0, 0.5], ["P", "8i", 0.2503, 0.2503, 0.375]], "relaxed_in": "r²SCAN", "starting_structure": "a calculated one from the Alexandria database"}, "values": {"host_band_gap_eV": 2.29, "stable_charges": [3, 1, -2, -3], "further_charges_may_be_stable": true, "transition_levels": [{"charges": "+3/+1", "above_valence_band_eV": 0.52, "below_conduction_band_eV": 1.77}, {"charges": "+1/-2", "above_valence_band_eV": 1.13, "below_conduction_band_eV": 1.16}, {"charges": "-2/-3", "above_valence_band_eV": 1.48, "below_conduction_band_eV": 0.81}]}, "ground_state": {"method": "r²SCAN", "program": "our DFT code", "energy_above_hull_meV_per_atom": 3, "magnetic_order": "none"}, "notes_on_the_results": {"notes": ["Charges from +3 to −3 were calculated, in a supercell of 48 atoms whose images lie 10.2 Å apart. There, at one mean-value k-point, away from Γ, VASP relaxed 44 defect structures with PBEsol, and then, with r²SCAN, the best at each charge that the defect held. A relaxation stops, often at its first step in the second functional, once it is predicted to gain under 4 meV more in the first or 8 meV in the second, and that gain is counted. One that runs out of steps may have up to 50 meV left. The size correction (after Kumagai and Oba) uses a static permittivity of 10.9. Of two sites it is on the one that is lowest at a charge of −3, by 0.00 eV in PBEsol. Its other charges were started only there, and on another site its levels may differ.", "VASP then ran HSE06 on seven of the defect's structures and on the perfect cell, with the atoms held. Those are the states that were stable in r²SCAN or might become so, and the hybrid hasn't tested any other charge. The valence-band top is the perfect cell's highest level, moved by r²SCAN's step from its k-point to the true top, and the gap of 2.3 eV is HSE06's by our DFT code.", "As the Fermi level rises through the gap, the defect's charge goes from +3 to +1, then −2, then −3. (+3/+1) lies 0.52 eV above the valence-band top and 1.77 eV below the conduction-band bottom. It takes more than one electron at once (negative U), and there the charge +2 lies 0.19 eV higher. (+1/−2) lies 1.13 eV above the valence-band top and 1.16 eV below the conduction-band bottom. It takes more than one electron at once (negative U), and there the charge 0 lies 0.35 eV higher and −1 lies 0.08 eV higher. (−2/−3) lies 1.48 eV above the valence-band top and 0.81 eV below the conduction-band bottom.", "Counting from the valence-band top, the study from r²SCAN's energies, in the same gap, has (+3/+1) at 0.47 eV; (+1/−2) at 1.00 eV; (−2/−3) at 1.55 eV.", "At a charge of −3, its 4 nearest P (at first 2.36 Å away) move about 0.15 Å inwards. At a charge of −2, with one unpaired electron and 62% of the atoms' spin on two P, its 4 nearest P (at first 2.36 Å away) move about 0.1 Å inwards. At a charge of +1, one P atom nearby moves 2.4 Å, into the empty site, and then has 3 P at 2.26 Å. At a charge of +3, one P atom nearby moves 2.3 Å, into the empty site, and then has 3 P at 2.25 Å.", "At a charge of +1 and +3 it has in effect become P on Ga's site beside a vacancy of P. No barrier to that change was calculated, so a plain vacancy may persist, with other levels. Only the nearest neighbours are listed, so longer bonds may be left out."]}, "run_times": {"this_property": ["Our DFT code, r²SCAN single point (8 atoms, 75 k-points): 3 s on 4 vCPUs (AMD EPYC 9R45).", "Our DFT code, HSE06 single point with band energies (8 atoms, 75 k-points, bands at 3 k-points): 34 s on 16 vCPUs (AMD EPYC).", "Our DFT code, r²SCAN single point with band energies (8 atoms, 147 k-points, bands at 4 k-points): 13 s on 4 vCPUs (Intel Xeon Platinum 8259CL).", "Our DFT code, r²SCAN DFPT Γ-point phonons, permittivity and Born charges with their ground state (8 atoms, 5×5×5 k-mesh, further k-points of its own for the field's response): 97 s on 4 vCPUs (Intel Xeon Platinum 8259CL).", "pydefect, finite-size charge corrections, 55 runs: 1 to 5 s each on 4 vCPUs, summing to 2.5 min.", "Its runs, timed or not, include those on the perfect crystal, and the semilocal search for the defect's structures."]}}